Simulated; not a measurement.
{"material": "ScGa on GaN(0001)", "family": "contacts to nitride semiconductors", "design": {"semiconductor": "GaN", "face": "(0001)", "contact": "ScGa"}, "name": "ScGa on GaN(0001)", "semiconductor": "GaN", "semiconductor_face": "(0001)", "contact": "ScGa", "contact_structure": "relaxed from COD 2310243", "contact_space_group": "Cmcm", "spin": "none, so any magnetic order is left out", "terminating_element": null, "segregated_element": null, "method": "Periodic cells of alternating semiconductor and contact, each with two interfaces and its own orientation of the contact, which takes the strain. The learned potential PET-MAD chose each cell's endings and arrangement. Our DFT code then relaxed all but the semiconductor's middle in r²SCAN (PAW, 480 eV). A barrier joins r²SCAN's Fermi level to the bulk's HSE06 band edges through the electrostatic potential in that middle, with spin–orbit coupling in the valence edge. It is the named face's, and the interface energy is the mean of that face's and the opposite one's. The interface energy is against the bulk semiconductor and the strained contact, whose strain energy is the learned potential's, at the chemical potentials given, which are in the middle of any range that is left free, and against the pure element for any added atoms. That with no reservoir has each cell at the potentials that favour it least, of those that the two crystals allow. A relaxation has settled once its forces are under 0.12 eV/Å and the next step promises under 0.03 eV, or once they are under 0.35 eV/Å and two steps have gained under 0.03 eV.", "check_against_measurements": {"summary": "This method failed its comparison with measurements on such contacts. Against published electron barriers of 13 contacts on GaN and AlN, it was 1.16 eV off (root mean square), though studies of n-type and p-type layers differ by more than that among themselves. Within one study, the difference between two contacts was 1.00 eV off, which is worse than the 0.42 eV of predicting none. AlGaN₂, BN, most compounds and interface energies are unchecked. That comparison came before the search was made to favour stoichiometric faces, and a rerun of most of its cases was still worse than predicting none. The calculated gaps of GaN and AlN are 3.15 and 5.61 eV, against a measured 3.43 (Liu et al., MRS Proceedings) and 6.02 (Physical Review B 82, 075208, 2010). So these values are this method's, and aren't known to be a real contact's.", "properties": {}}, "notes": ["on this polar face the barrier is rough, as the potential's slope in the semiconductor's middle is followed in a straight line to the face", "every interface is clean and at 0 K; the search lets the outer 3 to 4 Å of each crystal mix, which for a reactive metal can take up most or all of the contact, as that may be only 11 Å thick", "the search is short and can miss the lowest arrangement, and the barriers have no image lowering or band bending", "the k-mesh is shifted to leave out the zone's centre, so states at a band's very edge aren't sampled; a negative barrier means that the Fermi level lies in the band, and its size is rough", "VASP supplied the band edges' small steps from the k-mesh to the true extrema, and the spin–orbit shift", "in choosing the cells, any more or less N than a stoichiometric face has was priced at whichever end of the semiconductor's range of chemical potentials favours it least", "the search could add or remove outer atoms, so the element that meets the contact needn't be the one that usually ends this face"], "caution": "Some of these results are doubtful; see the notes after them.", "electron_barrier_eV": 0.61, "hole_barrier_eV": 2.55, "hse06_band_gap_eV": 3.15, "interface_energy_J_per_m2": -0.43, "interface_energy_with_no_reservoir_J_per_m2": 0.92, "values_are": "means over the cells", "cells_without_a_result": 0, "barrier_standard_error_eV": 0.62, "barrier_standard_error_is": "from these cells' scatter", "chemical_potentials_against_the_elements_eV": {"Ga": -0.65, "N": -0.65, "Sc": -0.75}, "cells": [{"contact_face": "(010)", "contact_strains_percent": [4.2, -5.6], "area_angstrom2": 61.6, "formula": "Ga71N61Sc25", "electron_barrier_eV": 1.23, "hole_barrier_eV": 1.93, "interface_energy_J_per_m2": -0.38, "rough_electron_barrier_at_the_opposite_face_eV": 0.41, "depth_of_the_deepest_atom_whose_bonding_differs_from_the_bulks_angstrom": 5.2, "k_mesh": [4, 4, 1], "largest_force_eV_per_angstrom": 0.066, "relaxation_settled": true, "thickest_mixed_layer_angstrom": 2.8, "contact_atoms": 41, "contact_atoms_over_3.6_angstrom_from_the_semiconductors": 22, "structure_from_the_learned_potential": {"lattice_angstrom": [[-1.594, 8.284, 0.0], [-6.377, -5.523, 0.0], [-1.638, -0.99, 35.7]], "species": ["Ga", "Ga", "Ga", "Ga", "Sc", "Sc", "Sc", "Sc", "N", "Sc", "Sc", "Sc", "N", "N", "N", "N", "N", "N", "N", "Sc", "Ga", "Ga", "Ga", "Ga", "Ga", "Ga", "N", "N", "N", "N", "N", "N", "N", "Ga", "Ga", "Ga", "Ga", "Ga", "Ga", "Ga", "N", "N", "N", "N", "N", "N", "N", "Ga", "Ga", "Ga", "Ga", "Ga", "Ga", "Ga", "N", "N", "N", "N", "N", "N", "N", "Ga", "Ga", "Ga", "Ga", "Ga", "Ga", "Ga", "N", "N", "N", "N", "N", "N", "N", "Ga", "Ga", "Ga", "Ga", "Ga", "Ga", "Ga", "N", "N", "N", "N", "N", "N", "N", "Ga", "Ga", "Ga", "Ga", "Ga", "Ga", "Ga", "N", "N", "N", "N", "N", "N", "N", "Ga", "Ga", "Ga", "Ga", "Ga", "Ga", "Ga", "Ga", "Ga", "Ga", "Ga", "N", "N", "Ga", "N", "N", "N", "Ga", "Ga", "N", "Sc", "Sc", "N", "N", "Sc", "Sc", "Sc", "N", "N", "N", "Sc", "Sc", "Sc", "Sc", "Ga", "Ga", "Ga", "Ga", "Ga", "Ga", "Ga", "Ga", "Sc", "Sc", "Sc", "Sc", "Sc", "Sc", "Sc", "Sc", "Ga", "Ga", "Ga", "Ga"], "cartesian_positions_angstrom": [[-3.51, -2.2, -15.124], [-6.431, -4.655, -15.126], [-2.559, 3.422, -14.871], [-5.711, 0.708, -14.858], [-2.874, 0.55, -14.765], [-5.356, 3.469, -14.568], [-6.156, -2.037, -14.542], [-2.266, 6.393, -14.48], [-1.886, -0.618, -13.354], [-1.052, 0.908, -12.244], [-3.118, -1.817, -12.159], [-4.896, 1.015, -12.037], [-1.531, 2.547, -10.873], [-3.351, 5.611, -10.834], [-6.239, 0.114, -10.804], [-3.262, -0.0, -10.848], [-4.782, 2.683, -10.77], [-4.724, -2.718, -10.764], [-0.024, 0.048, -10.658], [-1.6, 4.576, -10.363], [-4.803, 4.522, -10.082], [-3.124, 1.853, -10.037], [-1.579, -0.92, -9.987], [-6.44, 1.902, -9.993], [-4.818, -0.949, -9.965], [-6.275, -3.614, -9.991], [-1.593, 4.6, -8.196], [-4.779, 4.578, -8.132], [-3.174, 1.836, -8.118], [-1.606, -0.916, -8.088], [-6.388, 1.848, -8.081], [-4.782, -0.916, -8.068], [-6.353, -3.661, -8.073], [-3.173, 5.494, -7.482], [-1.584, 2.793, -7.464], [-6.412, -0.008, -7.459], [-4.777, 2.753, -7.45], [-0.005, 0.017, -7.433], [-3.19, 0.01, -7.429], [-4.751, -2.767, -7.427], [-4.773, -2.762, -5.5], [-6.382, -0.001, -5.518], [-3.187, 0.004, -5.503], [-4.779, 2.759, -5.515], [-0.002, 0.002, -5.505], [-1.593, 2.765, -5.522], [-3.186, 5.52, -5.533], [-6.376, -3.677, -4.861], [-1.596, 4.603, -4.863], [-4.785, -0.916, -4.86], [-6.376, 1.84, -4.863], [-1.594, -0.927, -4.863], [-3.183, 1.846, -4.86], [-4.773, 4.601, -4.86], [-6.377, -3.682, -2.917], [-1.594, 4.602, -2.917], [-4.783, -0.92, -2.917], [-6.377, 1.841, -2.917], [-1.594, -0.92, -2.917], [-3.188, 1.841, -2.917], [-4.783, 4.602, -2.917], [-4.783, -2.761, -2.277], [-6.377, 0.0, -2.277], [-3.188, 0.0, -2.277], [-4.783, 2.761, -2.277], [0.0, 0.0, -2.277], [-1.594, 2.761, -2.277], [-3.188, 5.522, -2.277], [-4.783, -2.761, -0.32], [-6.377, 0.0, -0.32], [-3.188, 0.0, -0.32], [-4.783, 2.761, -0.32], [0.0, 0.0, -0.32], [-1.594, 2.761, -0.32], [-3.188, 5.522, -0.32], [-6.377, -3.682, 0.32], [-1.594, 4.602, 0.32], [-4.783, -0.92, 0.32], [-6.377, 1.841, 0.32], [-1.594, -0.92, 0.32], [-3.188, 1.841, 0.32], [-4.783, 4.602, 0.32], [-6.377, -3.682, 2.277], [-1.594, 4.602, 2.277], [-4.783, -0.92, 2.277], [-6.377, 1.841, 2.277], [-1.594, -0.92, 2.277], [-3.188, 1.841, 2.277], [-4.783, 4.602, 2.277], [-4.783, -2.761, 2.917], [-6.377, 0.0, 2.917], [-3.188, 0.0, 2.917], [-4.783, 2.761, 2.917], [0.0, 0.0, 2.917], [-1.594, 2.761, 2.917], [-3.188, 5.522, 2.917], [-4.766, -2.76, 4.885], [-6.382, 0.018, 4.926], [-3.164, 0.002, 4.823], [-4.802, 2.759, 4.886], [-0.045, -0.011, 4.832], [-1.609, 2.785, 4.897], [-3.15, 5.505, 4.903], [-6.381, -3.683, 5.522], [-1.548, 4.604, 5.624], [-4.771, -0.915, 5.577], [-6.422, 1.877, 5.5], [-1.612, -0.926, 5.554], [-3.207, 1.812, 5.468], [-4.762, 4.599, 5.545], [-4.772, 2.855, 7.995], [-3.563, 5.237, 7.838], [-1.468, 2.354, 7.861], [-7.295, 3.37, 7.63], [-1.584, 4.371, 7.683], [-1.856, -1.098, 7.494], [-3.781, -0.308, 7.666], [-3.283, 1.674, 7.472], [-6.756, -4.353, 9.113], [-4.896, -0.656, 9.37], [-6.904, -0.502, 9.257], [-4.266, -2.288, 10.055], [-4.077, 5.621, 9.701], [-3.378, 4.242, 10.987], [-2.809, 7.438, 9.599], [-7.322, 1.122, 10.328], [-1.366, 3.978, 10.716], [-0.841, 2.032, 10.962], [-4.044, 0.578, 10.91], [-6.328, 2.905, 10.649], [-2.079, 0.253, 11.2], [-5.109, -3.39, 11.291], [-4.431, 2.518, 11.325], [-0.871, 5.465, 12.148], [-4.92, -3.058, 13.274], [-1.816, -0.232, 13.167], [-4.272, 2.474, 13.401], [-3.475, 5.193, 13.733], [-4.673, -0.266, 13.713], [-7.019, 2.441, 13.81], [-1.435, 2.663, 13.86], [-6.593, -4.416, 15.505], [-3.343, -1.694, 15.373], [-2.654, 3.832, 15.727], [-5.774, 1.11, 15.566], [-3.005, 1.058, 16.061], [-6.182, -1.63, 16.019], [-5.418, 3.868, 16.112], [-2.184, 6.621, 16.064], [-6.607, -4.417, 18.303], [-3.371, -1.689, 18.284], [-2.602, 3.884, 18.492], [-5.811, 1.096, 18.377], [-3.03, 1.131, 18.891], [-6.202, -1.654, 18.912], [-5.374, 3.829, 18.971], [-2.182, 6.612, 18.995]]}, "structure_relaxed_in_r2scan": {"lattice_angstrom": [[-1.594, 8.284, 0.0], [-6.377, -5.523, 0.0], [-1.659, -1.032, 35.713]], "species": ["Ga", "Ga", "Ga", "Ga", "Sc", "Sc", "Sc", "Sc", "N", "Sc", "Sc", "Sc", "N", "N", "N", "N", "N", "N", "N", "Sc", "Ga", "Ga", "Ga", "Ga", "Ga", "Ga", "N", "N", "N", "N", "N", "N", "N", "Ga", "Ga", "Ga", "Ga", "Ga", "Ga", "Ga", "N", "N", "N", "N", "N", "N", "N", "Ga", "Ga", "Ga", "Ga", "Ga", "Ga", "Ga", "N", "N", "N", "N", "N", "N", "N", "Ga", "Ga", "Ga", "Ga", "Ga", "Ga", "Ga", "N", "N", "N", "N", "N", "N", "N", "Ga", "Ga", "Ga", "Ga", "Ga", "Ga", "Ga", "N", "N", "N", "N", "N", "N", "N", "Ga", "Ga", "Ga", "Ga", "Ga", "Ga", "Ga", "N", "N", "N", "N", "N", "N", "N", "Ga", "Ga", "Ga", "Ga", "Ga", "Ga", "Ga", "Ga", "Ga", "Ga", "Ga", "N", "N", "Ga", "N", "N", "N", "Ga", "Ga", "N", "Sc", "Sc", "N", "N", "Sc", "Sc", "Sc", "N", "N", "N", "Sc", "Sc", "Sc", "Sc", "Ga", "Ga", "Ga", "Ga", "Ga", "Ga", "Ga", "Ga", "Sc", "Sc", "Sc", "Sc", "Sc", "Sc", "Sc", "Sc", "Ga", "Ga", "Ga", "Ga"], "cartesian_positions_angstrom": [[-3.362, -2.178, -15.155], [-6.339, -4.635, -15.136], [-2.437, 3.47, -14.836], [-5.666, 0.746, -14.834], [-2.812, 0.559, -14.75], [-5.249, 3.49, -14.629], [-6.02, -1.996, -14.614], [-2.209, 6.462, -14.494], [-1.805, -0.541, -13.26], [-0.869, 0.955, -12.308], [-3.089, -1.777, -12.22], [-4.901, 1.008, -12.05], [-1.524, 2.536, -10.848], [-3.358, 5.625, -10.83], [-6.25, 0.108, -10.792], [-3.289, -0.011, -10.801], [-4.78, 2.688, -10.759], [-4.745, -2.73, -10.757], [-0.004, 0.047, -10.635], [-1.614, 4.571, -10.427], [-4.813, 4.534, -10.104], [-3.125, 1.843, -10.05], [-1.591, -0.897, -10.02], [-6.43, 1.893, -9.988], [-4.824, -0.961, -9.974], [-6.282, -3.618, -9.966], [-1.598, 4.598, -8.203], [-4.786, 4.579, -8.127], [-3.181, 1.833, -8.107], [-1.612, -0.916, -8.091], [-6.391, 1.841, -8.064], [-4.791, -0.921, -8.056], [-6.362, -3.665, -8.046], [-3.178, 5.496, -7.504], [-1.594, 2.794, -7.472], [-6.418, -0.016, -7.467], [-4.779, 2.753, -7.458], [-0.013, 0.008, -7.438], [-3.196, 0.005, -7.439], [-4.755, -2.769, -7.429], [-4.775, -2.764, -5.491], [-6.386, -0.004, -5.512], [-3.191, 0.001, -5.499], [-4.782, 2.757, -5.509], [-0.007, -0.0, -5.497], [-1.598, 2.766, -5.515], [-3.189, 5.518, -5.534], [-6.381, -3.678, -4.866], [-1.601, 4.603, -4.867], [-4.789, -0.919, -4.865], [-6.379, 1.838, -4.868], [-1.598, -0.93, -4.868], [-3.186, 1.843, -4.865], [-4.775, 4.598, -4.866], [-6.377, -3.682, -2.917], [-1.594, 4.602, -2.917], [-4.783, -0.92, -2.917], [-6.377, 1.841, -2.917], [-1.594, -0.92, -2.917], [-3.188, 1.841, -2.917], [-4.783, 4.602, -2.917], [-4.783, -2.761, -2.277], [-6.377, 0.0, -2.277], [-3.188, 0.0, -2.277], [-4.783, 2.761, -2.277], [0.0, 0.0, -2.277], [-1.594, 2.761, -2.277], [-3.188, 5.522, -2.277], [-4.783, -2.761, -0.32], [-6.377, 0.0, -0.32], [-3.188, 0.0, -0.32], [-4.783, 2.761, -0.32], [0.0, 0.0, -0.32], [-1.594, 2.761, -0.32], [-3.188, 5.522, -0.32], [-6.377, -3.682, 0.32], [-1.594, 4.602, 0.32], [-4.783, -0.92, 0.32], [-6.377, 1.841, 0.32], [-1.594, -0.92, 0.32], [-3.188, 1.841, 0.32], [-4.783, 4.602, 0.32], [-6.377, -3.682, 2.277], [-1.594, 4.602, 2.277], [-4.783, -0.92, 2.277], [-6.377, 1.841, 2.277], [-1.594, -0.92, 2.277], [-3.188, 1.841, 2.277], [-4.783, 4.602, 2.277], [-4.783, -2.761, 2.917], [-6.377, 0.0, 2.917], [-3.188, 0.0, 2.917], [-4.783, 2.761, 2.917], [0.0, 0.0, 2.917], [-1.594, 2.761, 2.917], [-3.188, 5.522, 2.917], [-4.777, -2.758, 4.887], [-6.386, 0.021, 4.918], [-3.172, 0.006, 4.81], [-4.797, 2.76, 4.877], [-0.055, 0.0, 4.834], [-1.621, 2.787, 4.876], [-3.152, 5.508, 4.888], [-6.398, -3.665, 5.536], [-1.556, 4.598, 5.622], [-4.772, -0.906, 5.586], [-6.429, 1.887, 5.48], [-1.629, -0.927, 5.545], [-3.212, 1.81, 5.479], [-4.767, 4.599, 5.551], [-4.704, 2.807, 8.133], [-3.539, 5.22, 7.804], [-1.43, 2.32, 7.842], [-7.244, 3.328, 7.615], [-1.602, 4.348, 7.664], [-1.861, -1.123, 7.471], [-3.764, -0.347, 7.688], [-3.265, 1.647, 7.478], [-6.732, -4.394, 9.078], [-4.869, -0.723, 9.355], [-6.887, -0.546, 9.259], [-4.232, -2.362, 10.028], [-4.029, 5.571, 9.661], [-3.341, 4.203, 10.972], [-2.754, 7.408, 9.582], [-7.285, 1.081, 10.327], [-1.327, 3.922, 10.716], [-0.785, 1.981, 10.961], [-3.991, 0.514, 10.9], [-6.254, 2.837, 10.724], [-2.026, 0.185, 11.192], [-5.044, -3.449, 11.289], [-4.347, 2.453, 11.373], [-0.833, 5.41, 12.166], [-4.848, -3.13, 13.264], [-1.745, -0.275, 13.15], [-4.163, 2.43, 13.418], [-3.458, 5.18, 13.71], [-4.645, -0.319, 13.664], [-6.94, 2.389, 13.793], [-1.312, 2.535, 13.867], [-6.494, -4.478, 15.518], [-3.294, -1.704, 15.342], [-2.559, 3.799, 15.659], [-5.682, 1.08, 15.558], [-2.928, 1.025, 16.081], [-6.08, -1.678, 16.037], [-5.329, 3.854, 16.118], [-2.13, 6.586, 16.059], [-6.526, -4.445, 18.332], [-3.325, -1.721, 18.285], [-2.531, 3.896, 18.431], [-5.744, 1.007, 18.337], [-2.975, 1.136, 18.903], [-6.157, -1.692, 18.91], [-5.283, 3.742, 18.939], [-2.127, 6.596, 18.953]]}}, {"contact_face": "(010)", "contact_strains_percent": [-0.3, -6.0], "area_angstrom2": 44.0, "formula": "Ga50N44Sc18", "electron_barrier_eV": -0.01, "hole_barrier_eV": 3.17, "interface_energy_J_per_m2": -0.49, "rough_electron_barrier_at_the_opposite_face_eV": 0.74, "depth_of_the_deepest_atom_whose_bonding_differs_from_the_bulks_angstrom": 5.4, "k_mesh": [6, 4, 1], "largest_force_eV_per_angstrom": 0.155, "relaxation_settled": true, "thickest_mixed_layer_angstrom": 1.5, "contact_atoms": 30, "contact_atoms_over_3.6_angstrom_from_the_semiconductors": 12, "structure_from_the_learned_potential": {"lattice_angstrom": [[0.0, 5.523, 0.0], [-7.971, -2.761, 0.0], [2.648, 3.074, 34.579]], "species": ["Ga", "Ga", "Ga", "Sc", "Sc", "Sc", "Sc", "N", "Sc", "Sc", "N", "N", "N", "N", "Ga", "Ga", "Ga", "N", "N", "N", "N", "N", "Ga", "Ga", "Ga", "Ga", "Ga", "N", "N", "N", "N", "N", "Ga", "Ga", "Ga", "Ga", "Ga", "N", "N", "N", "N", "N", "Ga", "Ga", "Ga", "Ga", "Ga", "N", "N", "N", "N", "N", "Ga", "Ga", "Ga", "Ga", "Ga", "N", "N", "N", "N", "N", "Ga", "Ga", "Ga", "Ga", "Ga", "N", "N", "N", "N", "N", "Ga", "Ga", "Ga", "Ga", "Ga", "Ga", "Ga", "N", "N", "Ga", "N", "N", "N", "Ga", "Ga", "Sc", "Sc", "N", "N", "Sc", "N", "N", "Sc", "Sc", "Sc", "Ga", "Ga", "Ga", "Ga", "Ga", "Ga", "Sc", "Sc", "Sc", "Sc", "Sc", "Sc", "Ga", "Ga", "Ga"], "cartesian_positions_angstrom": [[-2.897, 1.146, -14.048], [-5.646, -0.985, -13.703], [-0.85, 4.639, -13.683], [-3.228, 3.59, -12.814], [-6.163, 1.77, -12.6], [-0.236, 1.828, -12.62], [-3.181, 0.903, -11.461], [-3.191, -0.978, -10.85], [-5.427, -1.138, -10.677], [-0.96, 4.381, -10.655], [-7.327, -2.42, -10.865], [-7.023, 0.344, -10.841], [-4.676, 2.22, -10.89], [-1.7, 2.221, -10.867], [-6.237, 1.778, -9.845], [-0.134, 1.767, -9.844], [-3.194, 2.945, -9.741], [-1.544, 4.562, -8.3], [-4.825, -0.964, -8.3], [-3.187, 1.953, -8.091], [-6.355, 1.811, -7.986], [-7.985, -0.952, -7.985], [-3.186, 0.001, -7.673], [-6.322, -0.066, -7.42], [-0.048, 5.458, -7.418], [-4.796, 2.815, -7.372], [-1.575, 2.814, -7.377], [-6.363, -0.011, -5.498], [-3.187, 0.004, -5.633], [-4.785, 2.773, -5.469], [-0.011, -0.012, -5.496], [-1.589, 2.773, -5.472], [0.009, 1.836, -4.853], [-4.753, -0.901, -4.861], [-6.382, 1.836, -4.852], [-1.62, 4.62, -4.861], [-3.186, 1.82, -4.876], [0.0, 1.841, -2.917], [-4.783, -0.92, -2.917], [-6.377, 1.841, -2.917], [-1.594, 4.602, -2.917], [-3.188, 1.841, -2.917], [-6.377, 0.0, -2.277], [-3.188, 0.0, -2.277], [-4.783, 2.761, -2.277], [0.0, 0.0, -2.277], [-1.594, 2.761, -2.277], [-6.377, 0.0, -0.32], [-3.188, 0.0, -0.32], [-4.783, 2.761, -0.32], [0.0, 0.0, -0.32], [-1.594, 2.761, -0.32], [0.0, 1.841, 0.32], [-4.783, -0.92, 0.32], [-6.377, 1.841, 0.32], [-1.594, 4.602, 0.32], [-3.188, 1.841, 0.32], [0.0, 1.841, 2.277], [-4.783, -0.92, 2.277], [-6.377, 1.841, 2.277], [-1.594, 4.602, 2.277], [-3.188, 1.841, 2.277], [-6.377, 0.0, 2.917], [-3.188, 0.0, 2.917], [-4.783, 2.761, 2.917], [0.0, 0.0, 2.917], [-1.594, 2.761, 2.917], [-6.407, 0.005, 4.879], [-3.208, -0.039, 4.997], [-4.724, 2.773, 4.843], [0.017, 0.005, 4.817], [-1.634, 2.772, 5.0], [-0.032, 1.834, 5.217], [-4.867, -0.955, 5.544], [-6.36, 1.871, 5.524], [-1.504, 4.645, 5.729], [-3.23, 1.799, 5.628], [-5.533, 2.33, 7.684], [-3.719, -0.286, 8.133], [-3.617, 1.585, 7.68], [-5.315, -1.164, 7.635], [-0.66, 5.074, 8.08], [-2.342, 4.305, 8.952], [-6.892, 1.549, 8.858], [-0.531, 1.455, 8.699], [-2.282, 2.335, 8.866], [-6.782, -0.415, 8.754], [-2.4, 4.168, 11.023], [-6.573, 1.486, 10.87], [-2.499, 2.073, 10.888], [-6.494, -0.585, 10.87], [-0.48, 1.363, 10.903], [-8.441, 2.104, 11.451], [-3.671, -0.547, 12.474], [-3.157, 1.454, 12.768], [-5.69, -0.882, 12.814], [-8.337, 1.975, 13.473], [-5.663, 1.93, 13.887], [-0.579, 1.928, 13.955], [-3.038, -1.216, 14.183], [-4.428, 3.062, 15.765], [-1.797, 0.458, 15.648], [-6.983, 0.456, 15.437], [-4.414, 0.345, 16.385], [-1.726, 3.193, 16.278], [-7.086, -2.232, 16.262], [-4.399, 3.273, 18.625], [-1.872, 0.027, 18.571], [-6.922, 0.629, 18.252], [-4.438, 0.512, 19.453], [-1.504, 2.711, 18.989], [-7.168, -2.134, 19.14]]}, "structure_relaxed_in_r2scan": {"lattice_angstrom": [[0.0, 5.523, 0.0], [-7.971, -2.761, 0.0], [2.863, 3.046, 34.419]], "species": ["Ga", "Ga", "Ga", "Sc", "Sc", "Sc", "Sc", "N", "Sc", "Sc", "N", "N", "N", "N", "Ga", "Ga", "Ga", "N", "N", "N", "N", "N", "Ga", "Ga", "Ga", "Ga", "Ga", "N", "N", "N", "N", "N", "Ga", "Ga", "Ga", "Ga", "Ga", "N", "N", "N", "N", "N", "Ga", "Ga", "Ga", "Ga", "Ga", "N", "N", "N", "N", "N", "Ga", "Ga", "Ga", "Ga", "Ga", "N", "N", "N", "N", "N", "Ga", "Ga", "Ga", "Ga", "Ga", "N", "N", "N", "N", "N", "Ga", "Ga", "Ga", "Ga", "Ga", "Ga", "Ga", "N", "N", "Ga", "N", "N", "N", "Ga", "Ga", "Sc", "Sc", "N", "N", "Sc", "N", "N", "Sc", "Sc", "Sc", "Ga", "Ga", "Ga", "Ga", "Ga", "Ga", "Sc", "Sc", "Sc", "Sc", "Sc", "Sc", "Ga", "Ga", "Ga"], "cartesian_positions_angstrom": [[-3.237, 1.287, -13.996], [-5.78, -1.141, -13.726], [-0.685, 4.379, -13.687], [-3.236, 3.825, -12.998], [-6.0, 1.608, -12.715], [-0.337, 1.679, -12.671], [-3.17, 0.925, -11.425], [-3.203, -0.989, -10.88], [-5.448, -1.204, -10.802], [-0.939, 4.321, -10.77], [-7.361, -2.477, -10.827], [-6.995, 0.279, -10.828], [-4.69, 2.182, -10.854], [-1.681, 2.199, -10.835], [-6.254, 1.735, -9.862], [-0.118, 1.737, -9.844], [-3.199, 2.952, -9.773], [-1.553, 4.563, -8.256], [-4.824, -0.962, -8.249], [-3.19, 1.96, -8.098], [-6.362, 1.805, -7.982], [-7.986, -0.955, -7.969], [-3.189, -0.001, -7.687], [-6.328, -0.063, -7.432], [-0.046, 5.457, -7.432], [-4.801, 2.806, -7.393], [-1.58, 2.808, -7.394], [-6.367, -0.014, -5.485], [-3.189, 0.005, -5.612], [-4.787, 2.768, -5.464], [-0.01, -0.015, -5.485], [-1.591, 2.769, -5.465], [0.005, 1.832, -4.866], [-4.757, -0.906, -4.874], [-6.383, 1.832, -4.864], [-1.621, 4.617, -4.874], [-3.189, 1.822, -4.887], [0.0, 1.841, -2.917], [-4.783, -0.92, -2.917], [-6.377, 1.841, -2.917], [-1.594, 4.602, -2.917], [-3.188, 1.841, -2.917], [-6.377, 0.0, -2.277], [-3.188, 0.0, -2.277], [-4.783, 2.761, -2.277], [0.0, 0.0, -2.277], [-1.594, 2.761, -2.277], [-6.377, 0.0, -0.32], [-3.188, 0.0, -0.32], [-4.783, 2.761, -0.32], [0.0, 0.0, -0.32], [-1.594, 2.761, -0.32], [0.0, 1.841, 0.32], [-4.783, -0.92, 0.32], [-6.377, 1.841, 0.32], [-1.594, 4.602, 0.32], [-3.188, 1.841, 0.32], [0.0, 1.841, 2.277], [-4.783, -0.92, 2.277], [-6.377, 1.841, 2.277], [-1.594, 4.602, 2.277], [-3.188, 1.841, 2.277], [-6.377, 0.0, 2.917], [-3.188, 0.0, 2.917], [-4.783, 2.761, 2.917], [0.0, 0.0, 2.917], [-1.594, 2.761, 2.917], [-6.403, 0.008, 4.871], [-3.202, -0.033, 4.977], [-4.723, 2.779, 4.818], [0.028, 0.013, 4.809], [-1.627, 2.764, 4.967], [-0.025, 1.834, 5.281], [-4.864, -0.96, 5.553], [-6.352, 1.872, 5.539], [-1.496, 4.636, 5.709], [-3.234, 1.806, 5.621], [-5.51, 2.356, 7.679], [-3.691, -0.261, 8.112], [-3.606, 1.6, 7.64], [-5.277, -1.149, 7.596], [-0.628, 5.087, 8.06], [-2.306, 4.336, 8.905], [-6.879, 1.576, 8.829], [-0.509, 1.487, 8.57], [-2.258, 2.356, 8.832], [-6.751, -0.399, 8.737], [-2.369, 4.184, 10.996], [-6.54, 1.488, 10.851], [-2.46, 2.087, 10.813], [-6.46, -0.605, 10.76], [-0.448, 1.36, 10.865], [-8.411, 2.102, 11.386], [-3.648, -0.489, 12.376], [-3.112, 1.484, 12.713], [-5.649, -0.901, 12.715], [-8.324, 1.982, 13.414], [-5.664, 1.911, 13.701], [-0.478, 1.931, 13.836], [-2.985, -1.22, 14.041], [-4.301, 2.883, 15.541], [-1.769, 0.56, 15.552], [-6.888, 0.406, 15.323], [-4.374, 0.181, 16.331], [-1.65, 3.322, 16.143], [-6.957, -2.324, 16.133], [-4.328, 3.19, 18.473], [-1.757, 0.225, 18.355], [-6.913, 0.465, 18.257], [-4.367, 0.452, 19.245], [-1.601, 2.949, 18.88], [-7.031, -2.279, 19.002]]}}], "notes_on_the_results": {"notes": ["in cells 1 and 2 one or more of the contact's atoms have at least four N neighbours, as in their nitride, which the mixed layer's thickness can miss; the barrier is that of this reacted interface", "at electron barriers under 0.29 eV the Fermi level is inside r²SCAN's own conduction band, whose electrons may hold the barrier up", "in all of its cells the two crystals have mixed, so the interface isn't abrupt: the barrier there is that of the mixed layer found, and not of the contact's own crystal and face, and the interface energy includes the heat of that reaction, as far as this thin cell and short search let it go", "the search could add or remove atoms at the chemical potentials given, as if from a reservoir, and the interface energy includes what that gained; had the two crystals been their only source, with pure elements left over, the same cells would give 0.92 J/m², or less if those elements reacted in turn"]}, "run_times": ["structure search with the learned potential PET-MAD, 5 runs (112 to 161 atoms): 494 to 787 s each on 16 vCPUs (AMD EPYC, Intel Xeon).", "r²SCAN relaxation in our DFT code, 2 runs (112 to 157 atoms): 206 to 249 s each on 16 vCPUs (AMD EPYC).", "r²SCAN single point in our DFT code (157 atoms): 719 s on 16 vCPUs (AMD EPYC).", "r²SCAN single point in our DFT code (112 atoms): 148 s on 16 vCPUs (AMD EPYC)."]}